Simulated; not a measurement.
{"formula": "Cu3SiO4", "space_group": "I-42m", "property": "surface energy and work function", "of": {"face": "(1 1 4)", "terminations": ["O, with 2 Cu at 0.63 Å beneath it as cut", "2 O, with CuSiO at 0.76 Å beneath it as cut"]}, "method": {"name": "r²SCAN on a slab", "program": "dft", "known_error": "In our r²SCAN tests on four faces of Fe and Ni, work functions were 0.25 to 1.0 eV too low, and Fe's mean surface energy matched measurement; other magnets' are untested."}, "notes": ["The slab was started in the crystal's magnetic order, and no other was tried at the face.", "The surface stress is rough: in our test on one face of a metal, it went from 0.8 to 1.9 N/m with the mesh and the thickness.", "The moments are sizes, for each element's outermost atoms, however deep those lie. Each is within a sphere whose radius is about 0.4 of its atom's shortest bond, so a change in that bond at the face changes the value by that alone.", "The cut isn't flat, but goes round some atoms.", "The cut breaks 20.7 Cu–O (2.03 to 2.04 Å) bonds per nm², for the two new faces together.", "The slab's two sides differ, so its energy and stress are their means, and any pair of numbers is in the order of the terminations.", "The slab is bare and stoichiometric. A learned potential (PET-OMat) chose its cut and starting positions, from which r²SCAN relaxed it, with its middle held. A reconstruction may have been missed, and no other thickness was tried.", "The remaining notes are on the crystal's structure and ground state.", "r²SCAN binds monovalent Cu in oxides too weakly against divalent Cu and the metal, by about 0.1 eV for each Cu atom in our test against measurement. So it makes Cu₂O unstable against CuO and Cu, though the real one is stable.", "Without a U, r²SCAN can turn an insulating oxide or halide with moments into a metal.", "r²SCAN can give a metal moments that are too large, or that the real one lacks, and can choose the wrong order."], "caution": "Some of these results are doubtful; see the notes after them.", "structure": {"cell": {"a": 4.44, "c": 8.912}, "sites": [["Cu", "2a", 0, 0, 0], ["Cu", "4d", 0, 0.5, 0.25], ["Si", "2b", 0, 0, 0.5], ["O", "8i", 0.2137, 0.2137, 0.3947]], "relaxed_in": "r²SCAN", "starting_structure": "a calculated one from the Open Quantum Materials Database", "slab": {"atoms": 48, "thickness_A": 10.9, "surface_cell": {"a": 6.28, "b": 8.32, "gamma": 67.8}}}, "values": {"mean_surface_energy_J_per_m2": 0.73, "work_function_eV": [5.13, 6.1], "mean_tensile_surface_stress_averaged_over_directions_N_per_m": 0.3, "outer_atoms_move_out_from_slab_middle_A": [{"O": -1.01}, {"O": -0.16}], "moment_within_spheres_of_topmost_atoms_μB": [{"Cu": 0.0}, {"Cu": 0.55}], "their_moment_within_spheres_in_the_crystal_μB": [{"Cu": 0.23}, {"Cu": 0.35}]}, "ground_state": {"method": "r²SCAN", "program": "dft", "energy_above_hull_meV_per_atom": 144, "magnetic_order": "ferromagnetic", "kind_of_order_is_decided_in_this_method": false}, "notes_on_the_results": {"notes": ["Relaxing moves O atoms by up to 2.1 Å, so the values are of a face that has rearranged, and may no longer end as it was cut.", "Relaxed in a learned potential, the crystal itself gains a little by distorting, which may have lowered this surface energy by up to 0.06 J/m².", "Another cut of this face gives 0.84 J/m², as the mean of its two sides.", "The remaining notes are on the crystal's structure and ground state.", "The magnetic order is undecided, since the lowest states are too close to rank with confidence.", "The Cu ions lie on a symmetry axis and, by a rough count from the net moment, may have their d level partly filled, and no run started from a Jahn–Teller distortion that alternates from ion to ion. So r²SCAN could have missed a gap that needs such a distortion, or an order of the orbitals or charges."]}, "run_times": {"this_property": ["The learned potential PET-OMat, first guess at the structure, which DFT may not use (8 atoms): 11 s on 4 vCPUs (Intel Xeon).", "The learned potential PET-OMat, screening and relaxations of candidate slabs, 4 runs (at most 96 atoms): from 80 s (1 face) to 11 min (12 faces) on 16 vCPUs (AMD EPYC), summing to 19 min.", "r²SCAN relaxation in a fixed cell, 6 runs (spin-polarised, cell with vacuum): from 93 s (32 atoms, 42 k-points, 6 steps) to 3.5 min (56 atoms, 36 k-points, 6 steps) on 16 vCPUs (AMD EPYC), summing to 18 min.", "r²SCAN single point, 11 runs (spin-polarised): from 27 s (8 atoms, 2,916 k-points) to 5.4 min (56 atoms, 81 k-points, cell with vacuum) on 16 vCPUs, summing to 29 min.", "Together these used 18 vCPU-hours.", "These runs were for 6 cuts of its faces together."]}}